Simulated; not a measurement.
{"formula": "Ca2Fe2O5", "space_group": "Ima2", "property": "relaxed structure and formation energy", "method": {"name": "r²SCAN+U (U = 2.5 eV on Fe)", "program": "dft", "known_error": "On oxides and halides with a U in our tests, it missed measured formation enthalpies by 0.03 eV per atom and volumes by 1% on average. Its competing phases and elements may have used one too. Put on one zero, their energies agreed within 0.13 meV per atom in nine of ten, but about one magnetic run in fifty ended in another state."}, "notes": ["A learned potential took the relaxation's first steps, and DFT finished it. No distortion of lower symmetry was looked for, except any that an order of spins or orbitals brings, so the crystal may be unstable against one.", "The hull is built from a list of measured and predicted phases of these elements, in the same method. Most of those were relaxed by a learned potential and then loosely by DFT, which in a few left the potential's cell as it was.", "The energies of the metals with a U, and of O₂, F₂ and Cl₂, each have a shift that is fitted to measured formation enthalpies.", "A label such as Fe1 counts that element's sites, in the structure's order.", "The formation energy is relative to fcc Ca, Fe's fitted energy and O₂'s fitted energy.", "The relaxed crystal is itself among the listed phases, one from the Materials Project.", "Its gap is called direct or indirect in the zone of the magnetic cell, which is twice as large as the crystal's primitive cell and folds its bands.", "In our tests on oxides, the gap in r²SCAN with a U missed measured ones by 0.5 eV on average, and was about as often too wide as too narrow.", "r²SCAN+U can choose the wrong magnetic order, or give one to a crystal that really has none."], "values": {"formation_energy_eV_per_atom": -2.451, "energy_above_hull_meV_per_atom": 0, "band_gap_eV": 2.18, "gap_is_direct": false, "least_direct_gap_eV": 2.29, "density_g_per_cm3": 4.04, "volume_Å3_per_atom": 12.43, "magnetic_order": "antiferromagnetic", "kind_of_order_is_decided_in_this_method": true, "net_moment_μB_per_formula_unit": 0.0, "dimensions_of_bonding": 3, "is_polar": true, "nearest_neighbours_Å": {"Fe–O": 1.85, "Ca–O": 2.31}, "neighbours": {"Ca": "8 O (7 at 2.31 to 2.61 and 1 at 3.01 Å) [1 more O at 3.42 Å]", "Fe1": "6 O (2 at 1.95, 2 at 1.98 and 2 at 2.11 Å) [FeO₆ octahedron, angles 85 to 95°]", "Fe2": "4 O (2 at 1.85 and 2 at 1.92 Å) [FeO₄ tetrahedron, angles 106 to 121°]", "O1": "2 Fe at 1.92 Å (125° apart) and 2 Ca at 2.34 Å", "O2": "2 Fe at 1.95 and 1.98 Å (166° apart) and 4 Ca at 2.44 to 2.61 Å", "O3": "2 Fe at 1.85 and 2.11 Å and 3 Ca (1 at 2.31, 1 at 2.53 and 1 at 3.01 Å)"}, "shortest_distances_of_other_pairs_Å": {"Ca–Fe": 3.07, "Ca–Ca": 3.15, "Fe–Fe": 3.4}, "lowest_mixture_of_other_formulas": [{"formula": "CaFe2O4", "space_group": "Pnma", "share_of_atoms": 0.778, "formation_energy_eV_per_atom": -2.192, "structure_is_from": "the Materials Project"}, {"formula": "CaO", "space_group": "Fm-3m", "share_of_atoms": 0.222, "formation_energy_eV_per_atom": -3.293, "structure_is_from": "the Materials Project"}], "energy_above_that_mixture_meV_per_atom": -14}, "measured": ["Measured on Ca2Fe2O5 (Pnma): density 4.026 g/cm³ (X-ray density, X-ray diffraction).", "Measured on Ca2Fe2O5 (Pnma): density 4.01 g/cm³.", "Measured on Ca2Fe2O5 (orthorhombic, Pnma): density 4026 kg/m³ (X-ray density).", "Measured on Ca2Fe2O5 (Pnma): formation enthalpy -2124.2 kJ/mol, or -2.4462 eV/atom (298 K).", "Measured on Ca2Fe2O5 (Pnma): formation enthalpy -2130.1 kJ/mol (298 K).", "Measured on Ca2Fe2O5 (Pnma): formation enthalpy -2140 kJ/mol, or -2.46 eV/atom (298 K, thermochemical tables).", "Measured on Ca2Fe2O5 (Pnma): volume 12.40 Å³/atom (diffraction).", "Measured on Ca2Fe2O5 (Pnma): volume 12.46 Å³/atom (300 K, diffraction).", "Measured on Ca2Fe2O5 (Pnma): volume 12.46 Å³/atom (diffraction)."], "structure": {"cell": {"a": 14.662, "b": 5.623, "c": 5.425}, "sites": [["Ca", "8c", 0.107, 0.0264, 0], ["Fe", "4a", 0, 0, 0.4863], ["Fe", "4b", 0.25, 0.5679, 0.0356], ["O", "4b", 0.25, 0.6236, 0.3852], ["O", "8c", 0.0158, 0.7455, 0.2377], ["O", "8c", 0.1405, 0.0738, 0.4543]], "relaxed_in": "r²SCAN+U (U = 2.5 eV on Fe)", "before_relaxation": {"source": "a calculated one from the Materials Project", "space_group": "Ima2", "cell": {"a": 14.881, "b": 5.691, "c": 5.476}, "sites": [["Ca", "8c", 0.1071, 0.029, 0], ["Fe", "4a", 0, 0, 0.4887], ["Fe", "4b", 0.25, 0.5695, 0.0402], ["O", "4b", 0.25, 0.6189, 0.3957], ["O", "8c", 0.0155, 0.7464, 0.2391], ["O", "8c", 0.1408, 0.0738, 0.4615]]}}, "notes_on_the_results": {"notes": ["Through its 8 O, Ca shares faces with 3 Ca and 3 Fe, edges with 2 Fe, and corners with 9 Ca and 3 Fe. Through its 6 O, Fe1 shares faces with 6 Ca, edges with 2 Ca, and corners with 6 Fe (Fe–O–Fe 138 to 166°). Through its 4 O, Fe2 shares edges with 2 Ca, and corners with 6 Ca and 4 Fe (Fe–O–Fe 125 to 138°).", "Another structure of this formula, a measured one (COD 7229416) in space group Pnma, lies 1 meV per atom below the crystal, which counts as a tie, and has nearly the same volume.", "Occupations of the d shells' natural orbitals, out of 1 for each spin, with U = 2.5 eV on Fe: Fe1, majority 1.00 × 3, 0.98 × 2 and minority 0.30, 0.25, 0.11, 0.10 × 2; Fe2, majority 1.00 × 2, 0.99 × 3 and minority 0.24, 0.23, 0.20, 0.14, 0.12."]}, "run_times": {"relaxation_and_ground_state": ["The learned potential PET-OMat, first guess at the structure, which DFT may not use (18 atoms): 12 s on 4 vCPUs (Intel Xeon).", "r²SCAN+U single point, 4 runs (18 atoms): from 25 s to 35 s (both of those: 48 k-points, spin-polarised) on 4 vCPUs (AMD EPYC), summing to 1.9 min.", "r²SCAN+U single point, 13 runs (spin-polarised): from 13 s (18 atoms, 120 k-points, light settings) to 50 s (36 atoms, 100 k-points) on 16 vCPUs (AMD EPYC), summing to 5.6 min.", "r²SCAN+U search for the lowest filling of the orbitals (18 atoms, 15 k-points, spin-polarised, light settings): 52 s on 4 vCPUs (AMD EPYC).", "r²SCAN+U relaxation, 2 runs (spin-polarised, 5 steps): 28 s (18 atoms, 120 k-points) and 49 s (36 atoms, 24 k-points) on 16 vCPUs (AMD EPYC).", "r²SCAN+U single point with band energies, 3 runs (36 atoms, 100 k-points, spin-polarised): from 52 s (bands at 13 k-points) to 98 s (bands at 48 k-points) on 16 vCPUs (AMD EPYC), summing to 3.6 min.", "Together these used 3.0 vCPU-hours."]}}